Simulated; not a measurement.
{"film": "amorphous InGaZnO₄", "guest": "Zn", "charge": "+2", "method": "Plane-wave PAW DFT in our DFT code, at Γ, in fixed periodic cells with one added atom of the guest. Many starts were proposed by a learned potential, and r²SCAN found every structure here, with a cutoff of 330 eV, coarse grids and a held total spin. Energies are single points at those structures, with a free spin and the program's search for lower electronic states, in r²SCAN, r²SCAN+rVV10 and PBEsol at 570 eV, and in HSE06 and DD-PBE0 at 510 eV. (The cutoffs are smooth, and the program's warnings quote their upper ends, 10% higher.) Another method may prefer another site, spin or path than r²SCAN's. DD-PBE0 is PBE0 with 1/ε∞ of exact exchange, here 0.25. A full shell with a wide gap was tested for a magnetic state only in r²SCAN. There is no spin–orbit coupling, and no thermal or zero-point term. A cell's highest filled and lowest empty Kohn–Sham levels are given where they lie at the guest, shifted for its images, which can put them outside the gap.", "cells": "The film is modelled by 6 periodic cells, with no surface, which were chosen from 8 for a low energy and a wide gap. First the learned potential PET-MAD-S 1.6 quenched them from the melt at a median rate of about 60 K/ps, with springs to keep hot anions from pairing. r²SCAN, in an earlier build of our DFT code, then aged each by keeping whichever of over 100 local disturbances lowered it, and r²SCAN+rVV10 relaxed it to zero stress. This record uses 3 of them.", "check_against_measurements": "This film and charge haven't been checked. In the method's main check, which it missed, singly charged ions' barriers in SiO₂ and As₂Se₃ were about a quarter too low. Six looser comparisons were from 56% too low to 31% too high, and four disputed or doubtful measurements were missed by factors of 2 to 9.", "known_errors": "Cells' barriers scatter by a median 21% of their mean. A missed chain leaves a barrier too high, and a missed site too low. Searched twice as hard from another seed, 11 barriers under 2.8 eV moved by a mean of 7% (37% at worst). Higher ones are usually too high: 11 moved by a mean of 12% (39% at worst), mostly downwards. The RPA, at r²SCAN's structures, differed from 113 full shells' barriers by a mean of 4%, and VASP's r²SCAN from 14 barriers by 1%. In cells four times as large, 9 barriers at charge +1 moved by a mean of 1.4%, and 3 other saddles weren't found again. Real films have rarer and deeper traps, and other defects, than a few small cells do.", "film_alone": {"atoms_in_a_cell": {"Ga": 15, "In": 15, "O": 60, "Zn": 15}, "density_g_per_cm3": 6.12, "r²SCAN_permittivity_at_Γ_as_a_median_of_three_cells": {"static": 12.6, "optical": 3.97}, "gap_at_Γ_eV": {"r²SCAN": 1.51, "r²SCAN+rVV10": 1.47, "PBEsol": 0.96, "HSE06": 2.66, "DD-PBE0": 3.38}}, "definitions": "A cell's barrier is the highest top on the lowest chain of hops found that takes the guest from its lowest site to a site at least 10 Å away, and counts from the lowest site. The search, in r²SCAN, pulled the guest from the low sites in many directions, ran elastic bands between some of them, converged the saddles that mattered, and relaxed to both sides of each. The other methods were run only at the first site and r²SCAN's one or two highest tops, so they can miss their own highest. It's that atom's own barrier, with no field and no other defect. The charge is the whole cell's, and the barrier has no correction for its images. The film's strain energy is that of its atoms as they stand, with the guest taken away, over the untouched film. Its lasting change compares the last site with the first, each emptied and relaxed. Two of the film's atoms count as bonded up to 0.33 Å over their covalent radii's sum, unless both are Si, Ge, B or P and they share two or more N, O or C neighbours. A bond is listed as broken or made only if their distance also changes by over 0.5 Å, and a metal's contacts with metals, Si or Ge aren't listed.", "this_charge's_mean_energy_over_the_stablest_at_mid-gap_eV": {"r²SCAN": 0.0, "HSE06": 0.0}, "methods_spread_percent_of_r²SCAN's": 8, "methods_agree_on_the_cells'_order": true, "rates": {"about": "log₁₀ of the rate a second of such a move, from each method's mean barrier, with an assumed prefactor of 10¹³ a second, no field, and the film and the charge unchanged. An error of 0.2 eV is 1.5 powers of ten at 400 °C.", "100 °C": {"r²SCAN": -14.0, "r²SCAN+rVV10": -13.9, "PBEsol": -12.4, "HSE06": -14.6, "DD-PBE0": -14.6, "r²SCAN's_slowest_and_fastest_cells": [-15.3, -12.9]}, "400 °C": {"r²SCAN": -2.0, "r²SCAN+rVV10": -1.9, "PBEsol": -1.1, "HSE06": -2.3, "DD-PBE0": -2.3, "r²SCAN's_slowest_and_fastest_cells": [-2.7, -1.4]}}, "by_cell": {"cell 1": {"search": "399 pulls and 8 bands met 133 sites and 40 converged saddles, in 11,457 force calls, of which the last 3,844 gained little or nothing.", "r²SCAN": {"lowest_site": {"film's_bonds_changed": {"broken": {"Ga–O": 1}, "made": {"Ga–O": 1}}, "neighbours_Å": "O 1.98, O 2.04, O 2.08, O 2.11, O 2.15", "guest's_Bader_charge_e": 1.32, "cell's_moment_μB": 0, "film's_strain_energy_eV": 2.58, "atoms_within_3.6_Å_of_the_guest_xyz": "O -1.10 1.60 0.41; O 1.20 -1.65 0.11; O 1.28 0.27 -1.62; O -1.80 -0.82 -0.73; O 0.98 0.70 1.78; Ga -0.66 1.49 2.31; Zn 1.79 -1.04 1.96; Ga 0.33 -0.80 -2.78; O -1.38 -1.68 2.16; Ga -2.38 -1.95 0.62; In -3.02 0.98 -0.30; Ga 0.28 -3.17 -0.57; In 2.98 -1.11 -1.05; In 1.46 2.32 -2.14; O 0.26 -2.60 -2.38"}, "highest_top": {"distance_from_the_lowest_site_Å": 2.2, "film's_bonds_changed_since_then": {"broken": {"Ga–O": 1, "Zn–O": 1}, "made": {"Ga–O": 1, "Zn–O": 1}}, "guest's_Bader_charge_e": 1.29, "cell's_moment_μB": 0, "film's_strain_energy_eV": 3.59, "atoms_within_3.6_Å_of_the_guest_xyz": "O -1.59 -0.71 0.59; O 0.01 1.46 -1.32; O 2.04 0.57 -0.13; O 0.78 -1.36 1.82; O -0.31 0.99 2.26; O 0.87 -1.85 -1.56; In 1.15 0.00 -2.43; Ga -0.95 -0.91 2.40; In 1.74 0.61 2.04; Zn -1.74 2.17 -1.21; O -2.14 2.43 0.65; In 1.95 2.65 -0.79; O -2.87 0.61 -1.73; Ga -0.60 -2.96 -1.77; In -3.36 -1.22 -0.33"}, "hops": [{"top_eV": 1.92, "next_site_eV": 0.95, "guest_moves_Å": 3.3, "film's_largest_move_Å": 1.6, "lesser_sites_passed": 1}, {"top_eV": 1.14, "next_site_eV": 0.68, "neighbours_there_Å": "O 1.92, O 1.96, O 2.14, O 2.22, O 2.30", "guest_moves_Å": 1.9, "film's_largest_move_Å": 1.4, "lesser_sites_passed": 2}, {"top_eV": 1.39, "next_site_eV": 0.84, "neighbours_there_Å": "O 1.89, O 1.96, O 2.00, O 2.02, Zn 2.53", "guest_moves_Å": 2.4, "film's_largest_move_Å": 2.1, "lesser_sites_passed": 4}, {"top_eV": 1.6, "neighbours_at_the_top_Å": "O 1.86, O 1.94, O 1.94", "next_site_eV": 1.31, "neighbours_there_Å": "O 2.04, O 2.04, O 2.12, O 2.22, O 2.25, O 2.31, Zn 2.64", "guest_moves_Å": 2.0, "film's_largest_move_Å": 1.3}, {"top_eV": 1.57, "neighbours_at_the_top_Å": "O 1.86, O 1.89, O 2.10, O 2.35, Zn 2.49", "next_site_eV": 0.52, "neighbours_there_Å": "O 1.96, O 1.98, O 2.01, O 2.02", "guest_moves_Å": 1.9, "film's_largest_move_Å": 1.7, "lesser_sites_passed": 2}, {"top_eV": 1.62, "top_is": "the highest point of a pull or a band, as no saddle converged", "neighbours_at_the_top_Å": "O 1.86, O 1.88", "next_site_eV": 0.86, "neighbours_there_Å": "O 1.92, O 1.96, O 2.02, O 2.10, Zn 2.57", "guest_moves_Å": 1.0, "film's_largest_move_Å": 0.6}], "film's_bonds_changed_at_the_end": {"broken": {"Ga–O": 4, "In–O": 5, "Zn–O": 3}, "made": {"Ga–O": 2, "In–O": 4, "Zn–O": 2}}, "lasting_change_in_the_film_eV": -0.25}}, "cell 2": {"search": "6 paths that a learned potential proposed, 762 pulls and 24 bands met 179 sites and 68 converged saddles, in 22,284 force calls, of which the last 4,029 gained little or nothing. It had gone on from a lower site that was found after it first ended.", "r²SCAN": {"lowest_site": {"film's_bonds_changed": {"broken": {"Ga–O": 2, "In–O": 7, "Zn–O": 6}, "made": {"Ga–O": 2, "In–O": 9, "Zn–O": 6}}, "neighbours_Å": "O 1.99, O 2.00, O 2.06, O 2.06", "guest's_Bader_charge_e": 1.32, "cell's_moment_μB": 0, "film's_strain_energy_eV": 1.77, "atoms_within_3.6_Å_of_the_guest_xyz": "O 0.27 -1.93 0.38; O -0.89 1.47 -1.02; O 1.99 0.52 0.03; O -1.19 0.93 1.41; O 1.05 0.02 2.79; Zn -1.95 0.31 -2.23; Ga 2.48 -0.14 1.69; Ga 0.08 1.59 2.59; O -0.88 -1.31 -2.61; O 1.46 0.37 -2.66; O -2.76 -1.28 -0.59; Ga -1.87 2.49 0.39; In -1.19 -2.73 -1.12; In 0.45 2.26 -2.48; Zn 2.50 2.42 0.63; In 3.15 -0.42 -1.69"}, "highest_top": {"distance_from_the_lowest_site_Å": 6.2, "film's_bonds_changed_since_then": {"broken": {"Ga–O": 1, "In–O": 3, "Zn–O": 3}, "made": {"Ga–O": 1, "In–O": 2}}, "neighbours_Å": "O 1.88, O 1.96, O 1.99, O 2.43", "guest's_Bader_charge_e": 1.28, "cell's_moment_μB": 0, "film's_strain_energy_eV": 3.07, "atoms_within_3.6_Å_of_the_guest_xyz": "O -0.71 -1.00 1.43; O 0.36 -1.01 -1.64; O -0.76 1.69 -0.73; O 2.06 1.23 -0.34; Zn 0.08 -2.53 0.54; O -2.43 -0.79 -0.74; Zn -2.55 1.07 -0.12; O -0.23 1.67 2.20; In 0.63 2.70 0.50; In 1.57 0.96 -2.35; O 1.89 -2.03 1.34; In 0.19 -0.38 3.20; In -1.52 -1.70 -2.47; O 2.06 0.55 2.76; Ga 1.74 -2.20 -2.24"}, "hops": [{"top_eV": 1.17, "neighbours_at_the_top_Å": "O 1.82, O 1.85, O 2.03, O 2.30, Zn 2.60", "next_site_eV": 0.81, "neighbours_there_Å": "O 1.89, O 1.94, O 1.98, O 1.98", "guest_moves_Å": 3.0, "film's_largest_move_Å": 1.2, "lesser_sites_passed": 1}, {"top_eV": 1.56, "neighbours_at_the_top_Å": "O 1.85, O 1.85, O 2.04, O 2.33", "next_site_eV": 0.96, "neighbours_there_Å": "O 1.92, O 1.96, O 1.98, O 2.02", "guest_moves_Å": 2.1, "film's_largest_move_Å": 1.4, "lesser_sites_passed": 3}, {"neighbours_at_the_top_Å": "O 1.88, O 1.96, O 1.99, O 2.43", "next_site_eV": 0.51, "guest_moves_Å": 3.4, "film's_largest_move_Å": 2.8, "lesser_sites_passed": 1}, {"top_eV": 0.89, "neighbours_at_the_top_Å": "O 1.91, O 1.96, O 1.98, O 2.11", "next_site_eV": 0.56, "guest_moves_Å": 0.4, "film's_largest_move_Å": 1.4}, {"top_eV": 1.96, "neighbours_at_the_top_Å": "O 1.86, O 1.94, O 2.02", "next_site_eV": 1.67, "neighbours_there_Å": "O 1.83, O 1.91, O 2.09, O 2.23, In 2.66", "guest_moves_Å": 2.6, "film's_largest_move_Å": 1.3, "lesser_sites_passed": 3}], "film's_bonds_changed_at_the_end": {"broken": {"Ga–O": 2, "In–O": 3, "Zn–O": 4}, "made": {"Ga–O": 1, "In–O": 4, "Zn–O": 6}}, "lasting_change_in_the_film_eV": 0.76}}, "cell 3": {"search": "12 paths that a learned potential proposed, 436 pulls and 13 bands met 154 sites and 42 converged saddles, in 14,901 force calls, of which the last 3,810 gained little or nothing. It had gone on from a lower site that was found after it first ended.", "r²SCAN": {"lowest_site": {"film's_bonds_changed": {"broken": {"Ga–O": 5, "Zn–O": 3}, "made": {"Ga–O": 2, "Zn–O": 2}}, "neighbours_Å": "O 1.96, O 1.98, O 2.00, O 2.06", "guest's_Bader_charge_e": 1.32, "cell's_moment_μB": 0, "film's_strain_energy_eV": 2.87, "atoms_within_3.6_Å_of_the_guest_xyz": "O -0.45 -0.35 1.87; O -1.92 -0.02 -0.45; O 1.00 1.50 -0.86; O 1.71 -1.09 -0.37; O -1.12 2.38 1.31; Ga -2.42 -1.74 0.07; In 2.89 0.79 0.02; O -1.13 -2.71 -0.70; O 2.01 1.36 1.83; In 0.08 1.39 2.93; In 0.04 3.30 -0.26; Zn 1.12 1.35 -2.81; Zn -2.38 0.26 2.31; Ga 2.16 -2.36 0.92; In -2.30 0.71 -2.39; O -1.74 2.63 -1.56; Zn -2.92 2.02 0.16"}, "highest_top": {"distance_from_the_lowest_site_Å": 9.6, "film's_bonds_changed_since_then": {"broken": {"Ga–O": 3, "Zn–O": 3}, "made": {"Ga–O": 7, "Zn–O": 3}}, "neighbours_Å": "O 1.87, O 1.91, O 2.13, O 2.29, O 2.30", "guest's_Bader_charge_e": 1.29, "cell's_moment_μB": 0, "film's_strain_energy_eV": 3.2, "atoms_within_3.6_Å_of_the_guest_xyz": "O 1.75 -0.66 0.01; O -1.82 0.27 0.48; O -1.11 0.10 -1.82; O -0.52 -2.21 -0.31; O 0.61 2.12 0.66; Ga -2.00 -1.41 -1.00; Ga -1.85 1.69 -0.86; In 1.81 0.68 1.93; Zn 1.09 -2.19 -1.45; O 2.27 1.21 -2.02; O 0.29 0.28 3.30; Ga 3.33 0.08 -0.87; Zn 2.44 -2.26 1.20; O 0.94 -1.20 -3.26"}, "hops": [{"top_eV": 1.92, "neighbours_at_the_top_Å": "O 1.86, O 1.95, O 1.96, O 2.46", "next_site_eV": 1.25, "neighbours_there_Å": "O 1.96, O 2.00, O 2.02, O 2.05", "guest_moves_Å": 3.2, "film's_largest_move_Å": 2.9, "lesser_sites_passed": 3}, {"top_eV": 1.8, "neighbours_at_the_top_Å": "O 1.81, O 1.87, O 1.97", "next_site_eV": 0.68, "neighbours_there_Å": "O 1.85, O 1.93, O 1.94", "guest_moves_Å": 3.3, "film's_largest_move_Å": 2.7, "lesser_sites_passed": 6}, {"top_eV": 1.82, "next_site_eV": 1.44, "guest_moves_Å": 2.3, "film's_largest_move_Å": 2.3, "lesser_sites_passed": 4}, {"top_eV": 1.78, "neighbours_at_the_top_Å": "O 1.84, O 1.92, O 2.02", "next_site_eV": 0.68, "neighbours_there_Å": "O 1.88, O 1.90, O 2.00, O 2.02", "guest_moves_Å": 2.1, "film's_largest_move_Å": 1.0, "lesser_sites_passed": 1}, {"top_eV": 2.08, "neighbours_at_the_top_Å": "O 1.86, O 1.87, O 2.01, In 2.65", "next_site_eV": 1.49, "neighbours_there_Å": "O 2.04, O 2.06, O 2.11, O 2.12, O 2.16, In 2.68", "guest_moves_Å": 2.5, "film's_largest_move_Å": 1.8}, {"top_eV": 2.1, "neighbours_at_the_top_Å": "O 1.87, O 1.91, O 2.13, O 2.29, O 2.30", "next_site_eV": 1.44, "neighbours_there_Å": "O 1.93, O 1.96, O 1.99, O 2.21", "guest_moves_Å": 3.2, "film's_largest_move_Å": 1.1, "lesser_sites_passed": 4}], "film's_bonds_changed_at_the_end": {"broken": {"Ga–O": 3, "Zn–O": 2}, "made": {"Ga–O": 5, "Zn–O": 3}}, "lasting_change_in_the_film_eV": -1.06}}}, "doubts": ["Some of these results are doubtful; see the notes after them."], "notes_on_the_results": {"doubts": ["In cell 2 the guest leaves the film damaged, so a lower way probably exists, which may be a collective one."]}, "run_times": ["further relaxations at one charge, in r²SCAN at the searches' cutoff, in our DFT code, 3 runs (106 atoms): 966 to 1,215 s each on 8 vCPUs (AMD EPYC, Intel Xeon).", "a stretch of the search for hops, in r²SCAN at the searches' cutoff, in our DFT code, 11 runs (106 atoms): 3,312 to 7,355 s each on 8 vCPUs (AMD EPYC, Intel Xeon).", "single points in r²SCAN, with the search for lower states, in our DFT code, 14 runs (105 to 106 atoms): 50 to 463 s each on 8 vCPUs (AMD EPYC, AMD EPYC 9755, Intel Xeon).", "single points in r²SCAN, then r²SCAN+rVV10, then PBEsol, with the search for lower states, in our DFT code, 8 runs (106 atoms): 67 to 239 s each on 8 vCPUs (AMD EPYC, AMD EPYC 9755).", "single points in HSE06, then DD-PBE0, with the search for lower states, in our DFT code, 4 runs (106 atoms): 14 to 24 s each on one H200.", "relaxations of the film with the guest taken out, in r²SCAN at the searches' cutoff, in our DFT code, 5 runs (105 atoms): 205 to 423 s each on 4 vCPUs (AMD EPYC, AMD EPYC 9755).", "searches for saddles and their ends with a learned potential, and not DFT, 6 runs (106 atoms): 439 to 647 s each on one shared H100.", "saddles from proposed paths, in r²SCAN at the searches' cutoff, in our DFT code, 2 runs (106 atoms): 2,719 to 3,607 s each on 8 vCPUs (Intel Xeon).", "bands that could complete a lower chain, in r²SCAN at the searches' cutoff, in our DFT code, 2 runs (106 atoms): 29 to 40 s each on one H100.", "a stretch of the search for hops, in r²SCAN at the searches' cutoff, in our DFT code, 4 runs (106 atoms): 348 to 657 s each on one H100.", "single points in HSE06, then DD-PBE0, with the search for lower states, in our DFT code, 4 runs (106 atoms): 15 to 35 s each on one H100.", "saddles from proposed paths, in r²SCAN at the searches' cutoff, in our DFT code (106 atoms): 75 s on one H100."]}